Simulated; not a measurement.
{"formula": "RbAgBe2F6", "space_group": "C2/c", "property": "refractive index and optical absorption", "method": {"name": "r²SCAN by independent particles, moved to HSE06's gap, without excitons, local fields, phonons or spin–orbit coupling", "program": "dft", "known_error": "In our tests on 54 crystals with direct gaps over 1.2 eV, it missed the refractive index measured below the gap by 3% on average, while Abbe numbers were about a quarter too high, and absorption near the edge was often only half the measured."}, "notes": ["The onsets rest on HSE06's gap, which is too narrow in such halides, and leave out excitons, which lower a real edge and so take back part of that error. In our tests on five, that gap lay from 1.5 eV under the measured edge of absorption to 0.3 above it.", "The remaining notes are on the crystal's structure and ground state.", "r²SCAN puts Cu's and Ag's filled d levels too high, so such a compound's gap is typically 1 to 2 eV too narrow, and can close."], "caution": "Some of these results are doubtful; see the notes after them.", "structure": {"cell": {"a": 10.26, "b": 10.534, "c": 5.03, "beta": 94.84}, "sites": [["Rb", "4e", 0, 0.1857, 0.25], ["Ag", "4e", 0, 0.6033, 0.25], ["Be", "8f", 0.2188, 0.0818, 0.7812], ["F", "8f", 0.1329, 0.4134, 0.1953], ["F", "8f", 0.148, 0.2076, 0.7588], ["F", "8f", 0.17, 0.0034, 0.0268]], "relaxed_in": "r²SCAN", "starting_structure": "a calculated one from the Alexandria database"}, "values": {"refractive_index_at_long_wavelengths": 1.45, "electronic_permittivity": 2.09, "refractive_index_at_589_nm": 1.45, "refractive_index_at_589_nm_by_polarisation": {"perpendicular to the bc plane": 1.45, "along b": 1.46, "along c": 1.46}, "birefringence_at_long_wavelengths": 0.013, "birefringence_at_589_nm": 0.013, "abbe_number": 93, "onset_of_direct_absorption_at_1_per_μm_eV": 5.96, "onset_above_band_gap_eV": 0.66, "onset_of_direct_absorption_at_10_per_μm_eV": 8.4, "direct_absorption_at_589_nm_per_μm": 0, "efficiency_of_an_ideal_solar_cell_0.5_μm_thick_by_direct_absorption_percent": 0.0}, "ground_state": {"method": "r²SCAN", "program": "dft", "energy_above_hull_meV_per_atom": 13, "magnetic_order": "none"}, "notes_on_the_results": {"notes": ["Every transition is moved up by 1.61 eV, which makes the least direct gap 5.49 eV, as in HSE06. The band gap in HSE06 is 5.30 eV, and without phonons nothing is absorbed between the two.", "The transition across r²SCAN's least direct gap, at Γ, is forbidden or nearly so: its Kane energy 2|p|²/m is under 0.01 eV. The first transition at that point whose mean Kane energy is 1 eV or more lies 2.82 eV higher.", "Direct absorption that is under 1 per μm, but can still matter in a thick piece, begins at the least direct gap of 5.49 eV.", "Some polarisation reaches 1 per μm at 5.89 eV, and each has done so by 7.39 eV. But they don't all reach it at once until 7.54 eV.", "Up to 12 eV, the mean ε₂, smoothed by 0.1 eV, has peaks of 0.65 at 9.0 eV, 1.2 at 10.6 eV and 1.1 at 11.4 eV.", "Spin–orbit coupling, which is left out, narrows the band gap by 0.10 eV, and may move the onsets by as much."]}, "run_times": {"this_property": ["HSE06 single point with band energies (20 atoms, 24 k-points, bands at 3 k-points): 23 s on 16 vCPUs (Intel Xeon).", "r²SCAN single point with independent-particle optics (20 atoms, 64 k-points, 133 bands, k·p interpolation between the k-points): 86 s on 4 vCPUs (Intel Xeon).", "r²SCAN single point with independent-particle optics (20 atoms, 64 k-points, 1 k-point for the optics, 35 empty bands): 33 s on 4 vCPUs (Intel Xeon).", "Together these used 14 vCPU-minutes."]}}